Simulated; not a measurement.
{"formula": "SrCaF4", "space_group": "I4_1/amd", "property": "spin–orbit splittings at the band edges", "method": {"name": "r²SCAN with spin–orbit coupling", "program": "dft", "known_error": "In our tests on 11 semiconductors with no atom heavier than tellurium, r²SCAN's split-off energies were typically 5% under the measured ones (in Carrier and Wei, arXiv:cond-mat/0403409), while its gaps are usually too narrow, and its spin splittings have had only one test against measurement (Sakano et al., arXiv:1205.3005)."}, "notes": ["The bands, and so the gap, were made self-consistent with spin–orbit coupling, with no atom moved.", "The crystal has an inversion, which with time reversal keeps every level twofold, so no band's spins are split.", "The remaining notes are on the crystal's structure and ground state.", "The gap of a halide in r²SCAN is typically 25 to 35% too narrow, by our tests."], "values": {"r²SCAN_gap_without_the_coupling_eV": 7.75, "r²SCAN_gap_with_the_coupling_eV": 7.75, "valence_top_at": "Γ", "conduction_bottom_at": "Γ", "valence_spin_splitting_meV": 0, "valence_spin_splitting_coefficient_α_eV_Å": 0, "conduction_spin_splitting_meV": 0, "conduction_spin_splitting_coefficient_α_eV_Å": 0}, "structure": {"origin_choice": 2, "cell": {"a": 5.629, "c": 11.193}, "sites": [["Sr", "4a", 0, 0.75, 0.125], ["Ca", "4b", 0, 0.25, 0.375], ["F", "16f", 0.2638, 0, 0]], "relaxed_in": "r²SCAN", "starting_structure": "a calculated one from the Alexandria database"}, "ground_state": {"method": "r²SCAN", "program": "dft", "energy_above_hull_meV_per_atom": 14, "magnetic_order": "none"}, "notes_on_the_results": {"notes": ["Without the coupling, neither edge is a threefold level that lies clear of the other bands, so no split-off energy is given."]}, "run_times": {"this_property": ["r²SCAN+SOC single point with band energies (12 atoms, 75 k-points, with a search for the band edges over many further k-points): 13 s on 16 vCPUs (AMD EPYC)."]}}